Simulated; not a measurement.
{"formula": "SrPdGe3", "space_group": "I4mm", "property": "surface energy and work function", "of": {"face": "(0 0 1)", "terminations": ["half a plane of Sr, with Ge at 1.03 Å beneath it as cut", "half a plane of Sr, with Pd at 1.48 Å beneath it as cut"]}, "method": {"name": "r²SCAN on a slab", "program": "dft", "known_error": "In our r²SCAN tests, work functions were 0.2 eV too low on average and up to 0.7 (37 faces of 16 crystals), and five elements' mean surface energies within 21% of measurement; compounds' are untested."}, "notes": ["The surface stress is rough: in our test on one face of a metal, it went from 0.8 to 1.9 N/m with the mesh and the thickness.", "The cut leaves half of one plane on each side, and a face that ends in a whole plane can have very different values.", "The cut breaks 29.8 Sr–Ge (3.33 to 3.45 Å), 9.9 Sr–Pd (3.50 Å) and 5.0 Pd–Ge (2.51 Å) bonds per nm², for the two new faces together.", "The slab's two sides differ, so its energy and stress are their means, and any pair of numbers is in the order of the terminations.", "The slab is bare and stoichiometric. A learned potential (PET-OMat) chose its cut and starting positions, from which r²SCAN relaxed it, with its middle held. A reconstruction may have been missed, and no other thickness was tried."], "values": {"mean_surface_energy_J_per_m2": 1.01, "work_function_eV": [2.67, 2.01], "mean_tensile_surface_stress_averaged_over_directions_N_per_m": 0.1, "outer_atoms_move_out_from_slab_middle_A": [{"Sr": -0.24}, {"Sr": -0.4}]}, "structure": {"cell": {"a": 4.484, "c": 10.277}, "sites": [["Sr", "2a", 0, 0, 0], ["Pd", "2a", 0, 0, 0.3561], ["Ge", "2a", 0, 0, 0.6], ["Ge", "4b", 0, 0.5, 0.2451]], "relaxed_in": "r²SCAN", "starting_structure": "a calculated one from the Materials Project", "slab": {"atoms": 30, "thickness_A": 15.4, "surface_cell": {"a": 6.34, "b": 6.34, "gamma": 90.0}}}, "ground_state": {"method": "r²SCAN", "program": "dft", "energy_above_hull_meV_per_atom": 0, "magnetic_order": "none"}, "notes_on_the_results": {"notes": ["Another cut of this face gives 0.99 J/m², as the mean of its two sides."]}, "run_times": {"this_property": ["The learned potential PET-OMat, first guess at the structure, which DFT may not use (5 atoms): 11 s on 4 vCPUs (AMD EPYC).", "The learned potential PET-OMat, screening and relaxations of candidate slabs, 3 runs (at most 112 atoms): from 23 s (1 face) to 3.9 min (12 faces) on 16 vCPUs, summing to 4.9 min.", "r²SCAN relaxation in a fixed cell, 5 runs (cell with vacuum, 4 steps): from 15 s (15 atoms, 81 k-points) to 1.8 min (40 atoms, 30 k-points) on 16 vCPUs (AMD EPYC), summing to 4.8 min.", "r²SCAN single point, 7 runs: from 31 s (10 atoms, 1,053 k-points) to 3.5 min (40 atoms, 63 k-points, cell with vacuum) on 16 vCPUs (AMD EPYC), summing to 9.2 min.", "r²SCAN single point, 3 runs: from 33 s (5 atoms, 13×13×13 k-mesh) to 90 s (5 atoms, 2,704 k-points) on 4 vCPUs (AMD EPYC), summing to 2.9 min.", "Together these used 5.2 vCPU-hours.", "These runs were for 5 cuts of its faces together."]}}